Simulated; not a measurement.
{"formula": "Mn2TeS6", "space_group": "C2/m", "property": "band gap", "method": {"name": "HSE06, without phonons or spin–orbit coupling", "program": "dft", "known_error": "In our tests on 44 magnetic insulators of 3d metals, HSE06 missed the measured gap, mostly an edge of absorption, by 0.7 eV on average, and was usually too wide."}, "notes": ["Whether the gap is direct is judged in the zone of the magnetic cell, which is twice as large as the crystal's primitive cell and folds its bands.", "HSE06 can hold up moments and open a false gap in a compound that is really a metal, as many with one d electron or a mixed valence are.", "HSE06 with spin–orbit coupling isn't set up here for magnets.", "Spin–orbit coupling, which is left out, may change this gap.", "The remaining notes are on the crystal's structure and ground state.", "r²SCAN+rVV10 can choose the wrong magnetic order, or give one to a crystal that really has none."], "caution": "The crystal's structure or ground state is in some doubt; see the notes after the results.", "values": {"band_gap_eV": 0.23, "gap_type": "indirect", "least_direct_gap_eV": 0.58, "band_gap_with_spin_orbit_eV": null}, "structure": {"cell": {"a": 15.129, "b": 3.488, "c": 7.239, "beta": 103.17}, "sites": [["Mn", "4i", 0.3295, 0, 0.6572], ["Te", "2a", 0, 0, 0], ["S", "4i", 0.1771, 0, 0.1234], ["S", "4i", 0.1724, 0, 0.5632], ["S", "4i", 0.4899, 0, 0.727]], "relaxed_in": "r²SCAN+rVV10", "starting_structure": "a calculated one from the Alexandria database"}, "ground_state": {"method": "r²SCAN+rVV10", "program": "dft", "energy_above_hull_meV_per_atom": 64, "band_gap_eV": 0.22, "band_gap_with_spin_orbit_eV": 0.21, "magnetic_order": "antiferromagnetic"}, "notes_on_the_results": {"notes": ["The remaining notes are on the crystal's structure and ground state.", "Calculated moments can open a gap as narrow as this crystal's in one that is really a metal, as r²SCAN's do in TaSe₂, though a real gap may also be wider."]}, "run_times": {"this_property": ["HSE06 single point with band energies, 4 runs (18 atoms, 18 k-points, spin-polarised): from 44 s (bands at 10 k-points) to 64 s (bands at 14 k-points) on 16 vCPUs (AMD EPYC), summing to 3.5 min.", "PBEsol+U single point, 6 runs (18 atoms, 10 k-points, spin-polarised): 7 to 14 s each on 4 vCPUs (AMD EPYC), summing to 57 s.", "PBEsol+U search for the lowest filling of the orbitals (18 atoms, 10 k-points, spin-polarised, light settings): 20 s on 4 vCPUs (AMD EPYC).", "Together these used 61 vCPU-minutes."]}}